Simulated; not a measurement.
{"formula": "Rb2KMnO4", "space_group": "Imm2", "property": "magnetic ground state among collinear orders", "method": {"name": "r²SCAN+U (U = 1.7 eV on Mn)", "program": "dft", "known_error": "On oxides and halides with a U in our tests, it told rightly whether a magnet has a net moment or is an antiferromagnet in 158 of 184, missed measured ordered moments by 0.3 μB on average, and gave an order to 10 of 11 that really have none. Its competing phases and elements may have used any of our builds. Put on one zero, their energies agreed within 0.13 meV per atom in nine of ten, but about one magnetic run in fifty ended in another state."}, "notes": ["The moments are spins alone, and a site's is that within a sphere whose radius is about 0.4 of its atom's shortest bond.", "A label such as O1 counts that element's sites, in the structure's order.", "In our tests on oxides, the gap in r²SCAN with a U missed measured ones by 0.5 eV on average, and was about as often too wide as too narrow."], "caution": "Some of these results are doubtful; see the notes after them.", "structure": {"cell": {"a": 6.122, "b": 8.209, "c": 6.43}, "sites": [["Rb", "4d", 0, 0.2406, 0], ["K", "2a", 0, 0, 0.4896], ["Mn", "2b", 0, 0.5, 0.555], ["O", "4c", 0.2776, 0, 0.211], ["O", "4d", 0, 0.3277, 0.4101]], "relaxed_in": "r²SCAN+U (U = 1.7 eV on Mn)", "starting_structure": "a calculated one, made by putting other elements into a structure from the Materials Project or the Crystallography Open Database and relaxing it with the learned potential PET-OMat"}, "values": {"magnetic_order": "ferromagnetic", "kind_of_order_is_decided_in_this_method": false, "net_moment_μB_per_formula_unit": 2.0, "magnetisation_T": 0.14, "site_moments_μB": {"Mn": 1.55, "O1": 0.03}, "list_of_orders": [{"order": "spins opposed in half of the Mn–Mn pairs at 6.05 Å, all at 6.12 Å and none at 6.43 Å", "energy_meV_per_magnetic_atom": 0.0}, {"order": "spins opposed in half of the Mn–Mn pairs at 6.05 Å, all at 6.12 Å and all at 6.43 Å", "energy_meV_per_magnetic_atom": 0.0}, {"order": "parallel spins", "energy_meV_per_magnetic_atom": 0}, {"order": "spins opposed in half of the Mn–Mn pairs at 6.05 Å, none at 6.12 Å and all at 6.43 Å", "energy_meV_per_magnetic_atom": 0.3}, {"order": "spins opposed in all of the Mn–Mn pairs at 6.05 Å, none at 6.12 Å and none at 6.43 Å", "energy_meV_per_magnetic_atom": 0.6}]}, "ground_state": {"method": "r²SCAN+U", "program": "dft", "energy_above_hull_meV_per_atom": 59}, "notes_on_the_results": {"notes": ["By their coarse meshes of k-points, the list's energies can be several meV off.", "The lowest orders that were compared lie within 1 meV per magnetic atom of each other, so in this method the crystal would order only below about 10 K, if at all, unless other pairs of spins couple more strongly.", "The magnetic order is undecided, since the lowest states are too close to rank with confidence. One of them has opposed spins and no net moment, and the values are for another.", "This is the lowest state found from six collinear starts. The list's distances and energies, per Mn, are from rougher runs with fewer k-points, on the structure relaxed from parallel spins. With the full k-points, and relaxed only where that promised a gain, the best other state lies within 0.1 meV per Mn of it. The gap depends on the order: in r²SCAN+U and on the same k-points, another state, with opposed spins and no net moment, has a gap that is 0.15 eV wider. The list leaves out the state without moments, which lies at +1635.", "The electrons with a U may settle in several states, and this is the lowest that a search found in this cell."]}}